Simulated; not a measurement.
{"material": "amorphous Al₂O₃ on monolayer WS₂", "family": "amorphous insulators on monolayer channels", "design": {"channel": "WS2", "host": "Al", "guest": null, "share": 0.3, "nitrogen": 0}, "what": "one periodic stack of amorphous Al₂O₃ and monolayer WS₂, with two interfaces", "formula": "Al54W12H8O85S24", "method": "A stack is periodic, with one perfect trigonal prismatic sheet of 12 formula units between the two faces of a film of the insulator. The film was melted and quenched alone by the learned potential PET-MAD, with every mass set to 25 u, and four hydrogens on each face, which extra anions balance (two H₂O in an oxide). Restraints kept it within 21 Å, the anions apart, and each hydrogen on an anion near its face. That potential, with D3's dispersion, laid the sheet on the film and set the stack's height. Then r²SCAN+rVV10 relaxed its atoms for up to about eight steps at Γ, and r²SCAN at one other k-point lined up the sheet and the film's middle by the potentials at their atoms. The insulator's edges are medians over 6 cells of the glass alone, which PET-MAD quenched and r²SCAN relaxed. They are from PBE0 with 1/ε∞ of exact exchange, in one snapshot of PET-MAD's zero-point and 300 K vibrations. The sheet is cut from the 2H crystal, as r²SCAN+rVV10 relaxes that. Its edges are the free sheet's in HSE06, each moved as spin–orbit coupling moves r²SCAN's. The code is our DFT code, but for the crystal, the spin–orbit shifts and the glass's ε∞, which are VASP's.", "check_against_measurements": {"summary": "This method failed its check, against 20 barriers for holes by photoemission on MoS₂ and WS₂ of one or more layers. A change of insulator was 1.31 eV off (root mean square), where 0.5 was allowed and predicting no change gives 1.28. The values were 1.0 eV off, and the worst, one each of TiO₂ and ZnO, 2.5 eV. Three changes of channel on silica were 0.95 eV off, against 0.57. Six conduction edges by internal photoemission were from 0.4 eV too low to 1.4 eV too high. These figures are from before hydrogen was tethered to the anions in the melt. The channel's gap, which the barrier for electrons subtracts, is unchecked, as are the density, the permittivity and the bonds.", "properties": {}}, "caveats": ["The barriers rest on the dipoles of the film's faces, which the potential and the assumed amount of hydrogen set, and the standard errors leave that out. The potential feels no long-range field, and nothing keeps a film unpolarised. So a stack's barriers are for the film's middle, between faces whose own can differ by 2 eV. An insulator that is grown on a sheet may meet it quite differently, and its screening of the sheet's gap isn't included.", "A stack has a gap if r²SCAN gives it over 0.3 eV at its one k-point. The others are averaged in, and the mean is unsound if they are the majority.", "By our own rule, a cell is partly crystallised if its cations' strongest Bragg peak is over half a perfect crystal's. Glassy ones have 0.15 to 0.4 of it, and some lie between.", "The hybrid's gaps of these glasses can miss those of real films by about 2 eV either way. Silica's is 9.9 eV against a measured 8.9 (Afanas'ev and Stesmans, 2000).", "The quick quench leaves defects in some films, such as molecules of water, or silicon with under four anions."], "against_photoemission": "In this design's mean, the barrier for holes is 0.54 eV above one group's measured value.", "this_stack": {"electron_barrier_ev": 1.946, "hole_barrier_ev": 3.215, "r2scan_gap_at_one_k_point_ev": 2.452}, "mean_of_all_stacks": {"electron_barrier_ev": 1.828, "hole_barrier_ev": 3.332, "percent_with_a_gap": 100.0}, "partly_crystallised": false, "strongest_bragg_peak_of_the_cations": 0.176, "closest_pair_across_without_hydrogen": {"atoms": "S–O", "angstrom": 2.88}, "hydrogens_on_no_anion": 0, "quench_ps": 14.4, "structure_from_learned_potential": {"lattice_angstrom": [[10.97, 0.0, 0.0], [-5.485, 9.5, 0.0], [0.0, 0.0, 25.106]], "sites_fractional": [["W", 0.1666, 0.6804, 0.0546], ["S", 0.8329, 0.3471, 0.9926], ["S", 0.8336, 0.3456, 0.1174], ["W", 0.3328, 0.013, 0.0549], ["S", 0.9996, 0.6802, 0.9929], ["S", 0.0014, 0.6809, 0.1177], ["W", 0.1662, 0.1794, 0.0555], ["S", 0.8333, 0.8464, 0.993], ["S", 0.8326, 0.847, 0.1176], ["W", 0.3338, 0.5136, 0.0542], ["S", 0.0007, 0.1795, 0.9927], ["S", 1.0, 0.1805, 0.1173], ["W", 0.4998, 0.8472, 0.054], ["S", 0.1666, 0.5132, 0.9922], ["S", 0.1674, 0.5134, 0.1164], ["W", 0.4989, 0.3455, 0.0554], ["S", 0.1661, 0.0134, 0.9929], ["S", 0.1668, 0.0135, 0.1175], ["W", 0.6666, 0.6814, 0.0553], ["S", 0.3326, 0.3449, 0.9932], ["S", 0.3333, 0.3484, 0.1171], ["W", 0.8335, 0.0136, 0.055], ["S", 0.5008, 0.6796, 0.992], ["S", 0.4984, 0.6817, 0.1159], ["W", 0.6668, 0.18, 0.0549], ["S", 0.3327, 0.847, 0.9921], ["S", 0.3339, 0.8466, 0.1168], ["W", 0.8356, 0.5134, 0.0558], ["S", 0.4997, 0.1805, 0.9928], ["S", 0.4996, 0.1797, 0.1173], ["W", 0.9999, 0.8466, 0.0553], ["S", 0.669, 0.5139, 0.9951], ["S", 0.6664, 0.5134, 0.1171], ["W", 0.9993, 0.346, 0.0546], ["S", 0.6674, 0.0139, 0.9923], ["S", 0.6655, 0.0124, 0.117], ["Al", 0.9467, 0.3913, 0.5253], ["Al", 0.8826, 0.2365, 0.7893], ["Al", 0.0349, 0.352, 0.4269], ["O", 0.8741, 0.563, 0.5613], ["O", 0.2639, 0.181, 0.2294], ["Al", 0.7479, 0.9949, 0.7275], ["Al", 0.6219, 0.8306, 0.6486], ["O", 0.5482, 0.8647, 0.7379], ["O", 0.8879, 0.6405, 0.4355], ["Al", 0.7307, 0.3135, 0.4276], ["Al", 0.3048, 0.1913, 0.4043], ["O", 0.9591, 0.898, 0.3709], ["O", 0.657, 0.8999, 0.4945], ["O", 0.9893, 0.3758, 0.3069], ["Al", 0.5104, 0.284, 0.6467], ["Al", 0.8693, 0.705, 0.3765], ["O", 0.6727, 0.3601, 0.6139], ["O", 0.4937, 0.2431, 0.5161], ["O", 0.487, 0.4134, 0.2994], ["O", 0.7189, 0.913, 0.3886], ["O", 0.2318, 0.1518, 0.3387], ["O", 0.4439, 0.1119, 0.6597], ["O", 0.9376, 0.6166, 0.3292], ["O", 0.4583, 0.8344, 0.6442], ["Al", 0.0725, 0.2099, 0.6981], ["Al", 0.8245, 0.7314, 0.7029], ["Al", 0.6735, 0.3897, 0.5415], ["O", 0.3306, 0.4408, 0.508], ["Al", 0.7458, 0.4552, 0.7909], ["O", 0.8889, 0.5619, 0.8377], ["Al", 0.0807, 0.1672, 0.497], ["O", 0.2429, 0.356, 0.7125], ["O", 0.3398, 0.36, 0.8052], ["O", 0.2716, 0.4703, 0.6161], ["Al", 0.5332, 0.9411, 0.7971], ["O", 0.1124, 0.0861, 0.6659], ["Al", 0.2873, 0.8127, 0.5249], ["O", 0.4932, 0.3778, 0.7009], ["Al", 0.3901, 0.3273, 0.5424], ["Al", 0.2783, 0.7234, 0.8127], ["O", 0.4819, 0.865, 0.2456], ["O", 0.402, 0.3328, 0.6119], ["O", 0.9773, 0.0925, 0.2894], ["Al", 0.0786, 0.0473, 0.596], ["O", 0.1048, 0.6637, 0.7728], ["O", 0.1576, 0.7588, 0.3969], ["O", 0.7983, 0.6214, 0.7585], ["Al", 0.1739, 0.9781, 0.6985], ["Al", 0.797, 0.9089, 0.5313], ["O", 0.4801, 0.8833, 0.3719], ["O", 0.9785, 0.542, 0.6637], ["O", 0.2052, 0.2348, 0.4442], ["O", 0.348, 0.0667, 0.4275], ["O", 0.9301, 0.1315, 0.7439], ["Al", 0.3332, 0.9081, 0.3959], ["O", 0.3037, 0.9075, 0.3237], ["O", 0.0076, 0.2846, 0.6522], ["O", 0.0938, 0.4989, 0.5692], ["Al", 0.8708, 0.4296, 0.3386], ["Al", 0.4881, 0.7802, 0.4803], ["Al", 0.8331, 0.5133, 0.6282], ["O", 0.5596, 0.6148, 0.2178], ["O", 0.2156, 0.6519, 0.3052], ["O", 0.4681, 0.6485, 0.4321], ["Al", 0.1309, 0.7527, 0.3237], ["O", 0.1956, 0.1714, 0.5477], ["O", 0.0139, 0.8103, 0.717], ["Al", 0.2588, 0.0072, 0.8172], ["O", 0.3466, 0.1441, 0.8616], ["O", 0.0607, 0.8833, 0.5928], ["O", 0.8943, 0.367, 0.399], ["O", 0.9394, 0.0006, 0.4771], ["O", 0.2345, 0.8657, 0.6722], ["Al", 0.9972, 0.4837, 0.8209], ["O", 0.5112, 0.4703, 0.8941], ["O", 0.5889, 0.4941, 0.5437], ["Al", 0.3869, 0.4478, 0.661], ["O", 0.4773, 0.6839, 0.3185], ["O", 0.0732, 0.3838, 0.7885], ["O", 0.1597, 0.6034, 0.8614], ["Al", 0.8969, 0.9958, 0.4103], ["O", 0.7615, 0.8479, 0.7013], ["Al", 0.2484, 0.4382, 0.7755], ["Al", 0.583, 0.7354, 0.3764], ["O", 0.9602, 0.1727, 0.39], ["O", 0.694, 0.3841, 0.3665], ["Al", 0.2606, 0.5197, 0.5517], ["O", 0.9104, 0.3076, 0.8598], ["O", 0.7727, 0.6353, 0.6418], ["O", 0.0648, 0.5108, 0.468], ["O", 0.4645, 0.8082, 0.8493], ["Al", 0.4061, 0.2837, 0.757], ["O", 0.3566, 0.9148, 0.8004], ["Al", 0.1117, 0.6928, 0.6996], ["O", 0.7111, 0.0729, 0.7902], ["Al", 0.0474, 0.6532, 0.4492], ["Al", 0.4601, 0.555, 0.2733], ["O", 0.3535, 0.6957, 0.5297], ["O", 0.0114, 0.2798, 0.4923], ["O", 0.615, 0.1301, 0.4348], ["O", 0.6831, 0.6416, 0.3655], ["O", 0.2758, 0.0968, 0.7524], ["O", 0.7761, 0.3723, 0.4916], ["O", 0.2715, 0.4245, 0.2797], ["O", 0.1161, 0.7633, 0.507], ["O", 0.8318, 0.2646, 0.5713], ["O", 0.5622, 0.3403, 0.8012], ["Al", 0.0619, 0.0094, 0.3146], ["O", 0.8381, 0.369, 0.7709], ["Al", 0.6999, 0.6526, 0.5773], ["Al", 0.4389, 0.3243, 0.8548], ["O", 0.2014, 0.4447, 0.3896], ["O", 0.0709, 0.8651, 0.2823], ["Al", 0.4633, 0.0797, 0.4864], ["O", 0.6675, 0.7919, 0.5875], ["O", 0.2198, 0.6174, 0.6836], ["O", 0.7362, 0.1457, 0.3304], ["O", 0.7318, 0.0334, 0.6579], ["O", 0.086, 0.878, 0.8252], ["Al", 0.6476, 0.0323, 0.3825], ["O", 0.3354, 0.6244, 0.7723], ["Al", 0.3992, 0.8088, 0.3058], ["Al", 0.3051, 0.2795, 0.2858], ["O", 0.4418, 0.3781, 0.4049], ["O", 0.3955, 0.8856, 0.4654], ["Al", 0.9759, 0.7491, 0.5471], ["Al", 0.1758, 0.4796, 0.3204], ["Al", 0.5822, 0.4537, 0.3591], ["Al", 0.3956, 0.9512, 0.6322], ["O", 0.9206, 0.0529, 0.5772], ["Al", 0.4006, 0.7084, 0.7044], ["Al", 0.858, 0.1589, 0.6135], ["O", 0.8294, 0.7636, 0.5296], ["Al", 0.3378, 0.4504, 0.4356], ["Al", 0.977, 0.7207, 0.7946], ["O", 0.3868, 0.9698, 0.5587], ["Al", 0.1087, 0.4747, 0.6397], ["O", 0.4971, 0.633, 0.676], ["Al", 0.9099, 0.185, 0.3219], ["H", 0.2987, 0.1187, 0.2209], ["H", 0.4763, 0.9373, 0.2262], ["H", 0.995, 0.8133, 0.2574], ["H", 0.5821, 0.5538, 0.198], ["H", 0.5903, 0.4946, 0.9169], ["H", 0.176, 0.5853, 0.8975], ["H", 0.8339, 0.283, 0.8841], ["H", 0.5017, 0.7462, 0.8549]]}, "structure_after_r2scan": {"lattice_angstrom": [[10.97, 0.0, 0.0], [-5.485, 9.5, 0.0], [0.0, 0.0, 25.106]], "sites_fractional": [["W", 0.1709, 0.6955, 0.0556], ["S", 0.8376, 0.362, 0.9937], ["S", 0.8375, 0.3602, 0.1189], ["W", 0.3369, 0.0281, 0.0552], ["S", 0.0035, 0.6944, 0.9934], ["S", 0.0057, 0.696, 0.1189], ["W", 0.1702, 0.1946, 0.0564], ["S", 0.8371, 0.8616, 0.9935], ["S", 0.8372, 0.8616, 0.1187], ["W", 0.338, 0.5285, 0.0553], ["S", 0.0042, 0.1945, 0.9935], ["S", 0.0037, 0.1945, 0.1189], ["W", 0.5036, 0.8616, 0.0548], ["S", 0.1701, 0.5278, 0.9934], ["S", 0.1715, 0.5286, 0.118], ["W", 0.5032, 0.3609, 0.0561], ["S", 0.1696, 0.0281, 0.9932], ["S", 0.1703, 0.027, 0.1181], ["W", 0.6704, 0.6958, 0.0561], ["S", 0.3361, 0.3597, 0.9937], ["S", 0.3374, 0.3628, 0.1185], ["W", 0.8375, 0.0283, 0.056], ["S", 0.5047, 0.6947, 0.9925], ["S", 0.5027, 0.6965, 0.1175], ["W", 0.6704, 0.1949, 0.0559], ["S", 0.3365, 0.8616, 0.9924], ["S", 0.3379, 0.8621, 0.1177], ["W", 0.8393, 0.5284, 0.0568], ["S", 0.5042, 0.1957, 0.9931], ["S", 0.503, 0.1939, 0.1183], ["W", 0.0036, 0.8611, 0.0559], ["S", 0.6735, 0.5288, 0.9953], ["S", 0.6708, 0.528, 0.1183], ["W", 0.0037, 0.3606, 0.056], ["S", 0.6716, 0.0293, 0.993], ["S", 0.6694, 0.0273, 0.118], ["Al", 0.9471, 0.387, 0.5249], ["Al", 0.8785, 0.2305, 0.7892], ["Al", 0.0353, 0.3504, 0.426], ["O", 0.8714, 0.5593, 0.561], ["O", 0.2728, 0.1818, 0.2276], ["Al", 0.7413, 0.9889, 0.728], ["Al", 0.6192, 0.8248, 0.6486], ["O", 0.5447, 0.8571, 0.7401], ["O", 0.8886, 0.6371, 0.4341], ["Al", 0.7355, 0.3185, 0.4258], ["Al", 0.3035, 0.1932, 0.4019], ["O", 0.9604, 0.8972, 0.3698], ["O", 0.6573, 0.9004, 0.4939], ["O", 0.9909, 0.375, 0.3052], ["Al", 0.5101, 0.2744, 0.6481], ["Al", 0.8705, 0.7039, 0.3756], ["O", 0.671, 0.3561, 0.6138], ["O", 0.4924, 0.238, 0.5145], ["O", 0.489, 0.4134, 0.2979], ["O", 0.7194, 0.9115, 0.3874], ["O", 0.2316, 0.1524, 0.3365], ["O", 0.4571, 0.1071, 0.6654], ["O", 0.9401, 0.6176, 0.3281], ["O", 0.4545, 0.8244, 0.6469], ["Al", 0.0686, 0.2034, 0.6988], ["Al", 0.8163, 0.7236, 0.7033], ["Al", 0.6741, 0.3857, 0.5414], ["O", 0.3307, 0.4381, 0.5077], ["Al", 0.7408, 0.4462, 0.7896], ["O", 0.8821, 0.5534, 0.8368], ["Al", 0.0798, 0.164, 0.4962], ["O", 0.2398, 0.3484, 0.713], ["O", 0.3373, 0.3524, 0.8062], ["O", 0.2727, 0.4644, 0.6155], ["Al", 0.5291, 0.9361, 0.7984], ["O", 0.1075, 0.0787, 0.6667], ["Al", 0.2869, 0.8156, 0.5275], ["O", 0.4896, 0.3692, 0.7016], ["Al", 0.3888, 0.3227, 0.5428], ["Al", 0.2755, 0.7165, 0.814], ["O", 0.4791, 0.857, 0.2454], ["O", 0.3997, 0.3206, 0.6124], ["O", 0.9788, 0.0921, 0.2876], ["Al", 0.0763, 0.0426, 0.5963], ["O", 0.0988, 0.6548, 0.773], ["O", 0.1585, 0.7588, 0.3965], ["O", 0.789, 0.6114, 0.758], ["Al", 0.1628, 0.9677, 0.7013], ["Al", 0.7952, 0.9056, 0.5309], ["O", 0.4789, 0.8829, 0.3725], ["O", 0.9776, 0.5374, 0.6629], ["O", 0.2048, 0.233, 0.4435], ["O", 0.3516, 0.0706, 0.4229], ["O", 0.9248, 0.125, 0.7439], ["Al", 0.3323, 0.908, 0.3944], ["O", 0.3044, 0.9059, 0.3226], ["O", 0.0061, 0.2787, 0.6519], ["O", 0.0941, 0.4942, 0.5691], ["Al", 0.8746, 0.4309, 0.3365], ["Al", 0.4875, 0.782, 0.4804], ["Al", 0.8317, 0.5096, 0.628], ["O", 0.5768, 0.6291, 0.221], ["O", 0.2157, 0.6503, 0.3051], ["O", 0.4685, 0.6491, 0.4322], ["Al", 0.1318, 0.752, 0.3225], ["O", 0.1923, 0.1678, 0.5476], ["O", 0.0045, 0.8024, 0.7189], ["Al", 0.2526, 0.9984, 0.8187], ["O", 0.3405, 0.1353, 0.863], ["O", 0.0569, 0.8782, 0.5928], ["O", 0.8972, 0.3681, 0.397], ["O", 0.9388, 0.9974, 0.476], ["O", 0.2307, 0.8602, 0.6764], ["Al", 0.9931, 0.4782, 0.82], ["O", 0.5152, 0.4561, 0.8975], ["O", 0.5865, 0.4882, 0.5436], ["Al", 0.3856, 0.439, 0.6613], ["O", 0.4766, 0.6819, 0.3194], ["O", 0.0701, 0.3765, 0.7894], ["O", 0.1534, 0.5979, 0.8619], ["Al", 0.8974, 0.9951, 0.4092], ["O", 0.7559, 0.842, 0.7012], ["Al", 0.2453, 0.4302, 0.7765], ["Al", 0.5846, 0.7334, 0.3766], ["O", 0.9599, 0.1714, 0.3884], ["O", 0.6966, 0.385, 0.3644], ["Al", 0.2628, 0.5193, 0.5517], ["O", 0.9029, 0.3023, 0.8592], ["O", 0.7701, 0.6313, 0.6414], ["O", 0.0641, 0.5077, 0.4674], ["O", 0.4613, 0.8025, 0.8503], ["Al", 0.4014, 0.2744, 0.7575], ["O", 0.3508, 0.9067, 0.8018], ["Al", 0.11, 0.6836, 0.7004], ["O", 0.7061, 0.0689, 0.7905], ["Al", 0.0484, 0.6517, 0.449], ["Al", 0.4643, 0.5574, 0.2727], ["O", 0.3505, 0.694, 0.5278], ["O", 0.008, 0.2745, 0.4908], ["O", 0.6196, 0.1339, 0.4316], ["O", 0.6841, 0.6405, 0.3651], ["O", 0.2682, 0.0885, 0.7538], ["O", 0.7759, 0.3686, 0.4909], ["O", 0.2752, 0.426, 0.2779], ["O", 0.115, 0.7609, 0.5068], ["O", 0.8314, 0.2616, 0.5712], ["O", 0.5583, 0.3303, 0.8018], ["Al", 0.0614, 0.0081, 0.3131], ["O", 0.8359, 0.3636, 0.769], ["Al", 0.697, 0.6483, 0.5768], ["Al", 0.4366, 0.3149, 0.8554], ["O", 0.2022, 0.4435, 0.3886], ["O", 0.0734, 0.8657, 0.2807], ["Al", 0.4703, 0.0873, 0.4788], ["O", 0.6628, 0.7864, 0.5868], ["O", 0.2178, 0.6087, 0.6843], ["O", 0.7362, 0.1414, 0.3277], ["O", 0.7277, 0.0283, 0.6579], ["O", 0.0793, 0.8689, 0.8256], ["Al", 0.6487, 0.0314, 0.3803], ["O", 0.3312, 0.6163, 0.7736], ["Al", 0.3988, 0.8058, 0.3061], ["Al", 0.3078, 0.2802, 0.2837], ["O", 0.4419, 0.3791, 0.4033], ["O", 0.3971, 0.8941, 0.4674], ["Al", 0.9738, 0.7455, 0.5467], ["Al", 0.1775, 0.4781, 0.3191], ["Al", 0.5834, 0.4531, 0.3577], ["Al", 0.3937, 0.9439, 0.6371], ["O", 0.9173, 0.0476, 0.5773], ["Al", 0.3991, 0.6996, 0.7058], ["Al", 0.8542, 0.1538, 0.6137], ["O", 0.8266, 0.7595, 0.5292], ["Al", 0.3391, 0.4511, 0.4355], ["Al", 0.9702, 0.713, 0.7939], ["O", 0.3765, 0.9589, 0.567], ["Al", 0.1087, 0.4682, 0.6395], ["O", 0.4947, 0.6233, 0.6771], ["Al", 0.9105, 0.1838, 0.3199], ["H", 0.2955, 0.1085, 0.224], ["H", 0.4807, 0.9311, 0.225], ["H", 0.0029, 0.8166, 0.2537], ["H", 0.6042, 0.5727, 0.2005], ["H", 0.6148, 0.5051, 0.9031], ["H", 0.1696, 0.5773, 0.8976], ["H", 0.8229, 0.2784, 0.8815], ["H", 0.501, 0.7429, 0.8565]]}, "definitions": "The barrier for holes is the channel's valence edge less the insulator's, and that for electrons is the insulator's conduction edge less the channel's. By our own rule, the glass's valence edge passes over one filled level for every 20 anions, which in oxides usually puts it 0.2 to 0.7 eV under the highest, and with nitrogen can put it further. Its conduction edge passes over up to as many empty levels that are spread over fewer than ten atoms.", "run_times": ["r²SCAN and HSE06 on the channel in our DFT code, 2 runs (3 to 12 atoms): 22 to 28 s each on 16 vCPUs (AMD EPYC, Intel Xeon).", "melt, quench and vibrations of the glass with PET-MAD, 6 runs (125 atoms): 1,840 to 2,189 s each on 4 vCPUs (Intel Xeon).", "r²SCAN relaxation of the glass in our DFT code, 6 runs (125 atoms): 111 to 282 s each on 16 vCPUs (AMD EPYC, Intel Xeon).", "levels of the glass in our DFT code, once with HSE06 and twice with dielectric-dependent PBE0, 6 runs (125 atoms): 141 to 354 s each on 16 vCPUs (AMD EPYC, Intel Xeon).", "melt and quench of the film with PET-MAD, 16 runs (147 atoms): 1,291 to 2,036 s each on 4 vCPUs (AMD EPYC, Intel Xeon).", "relaxation of the sheet on the film with PET-MAD and D3, 16 runs (183 atoms): 324 to 704 s each on 4 vCPUs (AMD EPYC, Intel Xeon).", "r²SCAN+rVV10 relaxation of the stack in our DFT code, 16 runs (183 atoms): 49 to 103 s each on 16 vCPUs (AMD EPYC, Intel Xeon)."]}